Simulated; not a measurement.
{"formula": "LaMgIrZn2", "space_group": "Imm2", "property": "electric field gradients and quadrupole couplings", "method": {"name": "r²SCAN", "program": "dft", "known_error": "These runs use's own PAW data, which differ from the ground state's."}, "notes": ["The gradients are for atoms at rest. Vzz is the tensor's principal value of largest size. A coupling is the size of eQVzz/h, for the isotope's tabulated quadrupole moment Q (Stone, IAEA, INDC(NDS)-0833, 2021). A site's number counts its element's sites in the structure's order.", "Spin–orbit coupling is left out, which can move the gradients at and beside Ir. In our tests it moved some heavy elements' by next to nothing, and Bi's in Bi₂Se₃ by over half."], "caution": "Some of these results are doubtful; see the notes after them.", "structure": {"cell": {"a": 4.01, "b": 4.1, "c": 12.258}, "sites": [["La", "2a", 0, 0, 0], ["Mg", "2b", 0, 0.5, 0.2274], ["Ir", "2a", 0, 0, 0.5782], ["Zn", "2a", 0, 0, 0.3719], ["Zn", "2b", 0, 0.5, 0.7255]], "relaxed_in": "r²SCAN", "starting_structure": "a calculated one from the Alexandria database"}, "values": {"sites": {"La": {"Vzz_1e21_V_per_m2": 9.38, "asymmetry": 0.21, "isotope": "139La", "quadrupole_coupling_size_MHz": 46.7, "highest_NQR_line_MHz": 9.97}, "Mg": {"Vzz_1e21_V_per_m2": 0.79, "asymmetry": 0.54, "isotope": "25Mg", "quadrupole_coupling_size_MHz": 3.79, "highest_NQR_line_MHz": 1.08}, "Ir": {"Vzz_1e21_V_per_m2": -29.1, "asymmetry": 0.21, "Vzz_axis": "along c (towards a neighbouring Zn)", "isotope": "191Ir", "quadrupole_coupling_size_MHz": 575, "highest_NQR_line_MHz": 289}, "Zn1": {"Vzz_1e21_V_per_m2": -7.17, "asymmetry": 0.02, "isotope": "67Zn", "quadrupole_coupling_size_MHz": 21.1, "highest_NQR_line_MHz": 6.34}, "Zn2": {"Vzz_1e21_V_per_m2": 2.73, "asymmetry": 0.25, "isotope": "67Zn", "quadrupole_coupling_size_MHz": 8.06, "highest_NQR_line_MHz": 2.39}}}, "ground_state": {"method": "r²SCAN", "program": "dft", "energy_above_hull_meV_per_atom": 54, "magnetic_order": "none"}, "notes_on_the_results": {"notes": ["By Löwdin's projections in the DFT code, Ir's d orbitals hold 8.43 electrons, and dxy + dx²−y² − (dxz + dyz)/2 − dz² is 0.00, with z along the axis of Vzz. These counts move charge from anions to cations, so they compare only between sites with like neighbours, and to about 0.03 electron. A positive imbalance makes Vzz more positive, but uneven p orbitals, which aren't counted, often outweigh it.", "The gradient at Ir is less sure than the known error says.", "At La, Mg, Zn1 and Zn2, a coarser mesh of k-points may change the gradient by up to a quarter, or by 0.04 × 10²¹ V/m² where it is small."]}, "run_times": {"this_property": ["r²SCAN single point with electric field gradients (5 atoms, 3,840 k-points): 80 s on 4 vCPUs (Intel Xeon).", "r²SCAN single point with electric field gradients on a coarser k-mesh as a check (5 atoms, 1,920 k-points): 68 s on 4 vCPUs (Intel Xeon).", "r²SCAN single point (5 atoms, 864 k-points): 24 s on 4 vCPUs (AMD EPYC).", "Together these used 11 vCPU-minutes."]}}